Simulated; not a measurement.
{"formula": "KHg2Cl5", "space_group": "Cmcm", "property": "Bader charges", "method": {"name": "r²SCAN+rVV10, with Bader's analysis of the density", "program": "our DFT code", "known_error": "In our tests on over 100 crystals, our DFT code's and VASP's mean charges of an element differed by 0.01 e in the median, and by about 0.3 e at most, in perchlorates, where our DFT code's match a calculation with all the electrons."}, "notes": ["Sites are numbered by element in the order of the structure's list, and are given only where an element's atoms differ by 0.05 e or more.", "A Bader charge is not an oxidation state: in a salt it's usually smaller, and in an alloy it also counts how the atoms share the space.", "Our own script averages the atoms' charges, and gives any maximum of the density on a bond between two like atoms of a non-metal or metalloid to those atoms.", "The values leave out spin–orbit coupling.", "The remaining notes are on the crystal's structure and ground state.", "The gap of a halide in r²SCAN+rVV10 is typically 25 to 35% too narrow, by our tests."], "values": {"mean_charges_e": {"K": 0.87, "Hg": 0.94, "Cl": -0.55}, "charges_of_unlike_sites_e": {"Cl1": -0.64, "Cl2": -0.55, "Cl3": -0.51}, "mean_basin_volumes_Å3": {"K": 21.4, "Hg": 22.3, "Cl": 31.9}}, "structure": {"cell": {"a": 4.416, "b": 15.077, "c": 14.903}, "sites": [["K", "4c", 0, 0.2073, 0.25], ["Hg", "8f", 0, 0.102, 0.5766], ["Cl", "4c", 0, 0.8465, 0.25], ["Cl", "8f", 0, 0.0623, 0.1033], ["Cl", "8f", 0, 0.3131, 0.0589]], "relaxed_in": "r²SCAN+rVV10", "starting_structure": "a calculated one from the Alexandria database"}, "ground_state": {"method": "r²SCAN+rVV10", "program": "our DFT code", "energy_above_hull_meV_per_atom": 94, "magnetic_order": "none"}, "notes_on_the_results": {"notes": ["The basins leave out 9% of the cell, where the density is under 0.001 electrons per bohr³."]}, "run_times": {"this_property": ["Our DFT code, r²SCAN+rVV10 single point with Bader charges (16 atoms, 80 k-points): 29 s on 16 vCPUs (Intel Xeon)."]}}